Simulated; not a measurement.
{"series": "Ions by the loss of OH from V(OH)ₙ, in the gas", "what_changes": "the number of OH ligands, n", "about": "These values are gathered from the members' own records, and the series may have further members that aren't given here. A pair of members is compared in the methods that have both. The methods disagree on it if two put it in opposite orders, each by more than any stated margin, and it's otherwise too close to tell if one is within that margin. Signs are counted likewise. A percentage is null where the mean size is within the margin. Agreement between methods doesn't show that they're right.", "quantities": [{"quantity": "the threshold at 0 K of dissociative attachment, with the electron on what is lost, in eV", "methods_and_checks": ["A threshold is the least energy that an electron has to bring for the parts at rest, with no barrier or resonance calculated, and a negative one means that the step gives out energy. Single points in PySCF, in a triple-zeta basis with diffuse functions (quadruple zeta for CCSD(T)), on ωB97X-D3(BJ) structures, with a shared spin–orbit shift and, unless the value is vertical, zero-point energy. A member may never have been made. Each ion has the lowest form that any start reached. Other isomers weren't searched for, and may lie lower. Thresholds of attachment aren't checked against measurements."], "members": [{"member": "e⁻ + V(OH) → V + OH⁻", "note": "The methods disagree on the spin of V: the sextet is lower in PBE0-D3(BJ) and r²SCAN-D4, by up to 0.53 eV. The relaxed V is taken as the quartet in every method.", "ωB97M-V": 2.59, "PBE0-D3(BJ)": 3.14, "r²SCAN-D4": 3.34, "B2GP-PLYP-D3(BJ)": 2.51, "CCSD(T)": 2.58}, {"member": "e⁻ + V(OH)2 → V(OH) + OH⁻", "ωB97M-V": 3.43, "PBE0-D3(BJ)": 3.43, "r²SCAN-D4": 3.44, "B2GP-PLYP-D3(BJ)": 3.53, "CCSD(T)": 3.64}, {"member": "e⁻ + V(OH)3 → V(OH)2 + OH⁻", "ωB97M-V": 2.21, "PBE0-D3(BJ)": 2.25, "r²SCAN-D4": 2.44, "B2GP-PLYP-D3(BJ)": 2.11, "CCSD(T)": 2.21}, {"member": "e⁻ + V(OH)4 → V(OH)3 + OH⁻", "ωB97M-V": 2.06, "PBE0-D3(BJ)": 2.24, "r²SCAN-D4": 2.57, "B2GP-PLYP-D3(BJ)": 2.27, "CCSD(T)": 2.26}], "agreement": {"margin": 0.05, "all methods": {"on_each_member's_sign": {"agree": 4, "disagree": 0}, "on_each_pair's_order": {"agree": 5, "disagree": 1}}, "PBE0-D3(BJ) against ωB97M-V": {"on_each_member's_sign": {"agree": 4, "disagree": 0}, "on_each_pair's_order": {"agree": 5, "disagree": 0, "too_close_to_tell": 1}, "mean_difference": 0.193, "mean_absolute_difference_as_percent_of_the_mean_size": 7.5, "mean_absolute_difference_in_changes_between_members_as_percent_of_their_mean_size": 39.9}, "r²SCAN-D4 against ωB97M-V": {"on_each_member's_sign": {"agree": 4, "disagree": 0}, "on_each_pair's_order": {"agree": 5, "disagree": 1}, "mean_difference": 0.375, "mean_absolute_difference_as_percent_of_the_mean_size": 14.6, "mean_absolute_difference_in_changes_between_members_as_percent_of_their_mean_size": 55.7}, "B2GP-PLYP-D3(BJ) against ωB97M-V": {"on_each_member's_sign": {"agree": 4, "disagree": 0}, "on_each_pair's_order": {"agree": 5, "disagree": 1}, "mean_difference": 0.0325, "mean_absolute_difference_as_percent_of_the_mean_size": 4.8, "mean_absolute_difference_in_changes_between_members_as_percent_of_their_mean_size": 24.7}, "CCSD(T) against ωB97M-V": {"on_each_member's_sign": {"agree": 4, "disagree": 0}, "on_each_pair's_order": {"agree": 5, "disagree": 0, "too_close_to_tell": 1}, "mean_difference": 0.1, "mean_absolute_difference_as_percent_of_the_mean_size": 4.1, "mean_absolute_difference_in_changes_between_members_as_percent_of_their_mean_size": 19.2}}}, {"quantity": "the threshold at 0 K of dissociative ionisation, in eV", "methods_and_checks": ["A threshold is the least energy that an electron has to bring for the parts at rest, with no barrier or resonance calculated, and a negative one means that the step gives out energy. Single points in PySCF, in a triple-zeta basis with diffuse functions (quadruple zeta for CCSD(T)), on ωB97X-D3(BJ) structures, with a shared spin–orbit shift and, unless the value is vertical, zero-point energy. A member may never have been made. Each ion has the lowest form that any start reached. Other isomers weren't searched for, and may lie lower. The check that follows covers only the members that are marked as within it. On 16 measured thresholds of dissociative ionisation (of halomethanes, three hydrides and three carbonyls), ωB97M-V is off by a mean of 0.25 eV (2.1%), which passes the limit of 3% that was set beforehand, as do its trends."], "members": [{"member": "e⁻ + V(OH) → V⁺ + OH + 2 e⁻", "ωB97M-V": 10.92, "PBE0-D3(BJ)": 11.08, "r²SCAN-D4": 11.34, "B2GP-PLYP-D3(BJ)": 10.93, "CCSD(T)": 11.22}, {"member": "e⁻ + V(OH)2 → V(OH)⁺ + OH + 2 e⁻", "ωB97M-V": 11.86, "PBE0-D3(BJ)": 11.88, "r²SCAN-D4": 12.0, "B2GP-PLYP-D3(BJ)": 11.99, "CCSD(T)": 12.2}, {"member": "e⁻ + V(OH)3 → V(OH)2⁺ + OH + 2 e⁻", "ωB97M-V": 11.48, "PBE0-D3(BJ)": 11.43, "r²SCAN-D4": 11.74, "B2GP-PLYP-D3(BJ)": 11.44, "CCSD(T)": 11.64}, {"member": "e⁻ + V(OH)4 → V(OH)3⁺ + OH + 2 e⁻", "ωB97M-V": 11.49, "PBE0-D3(BJ)": 11.42, "r²SCAN-D4": 11.44, "B2GP-PLYP-D3(BJ)": 11.39, "CCSD(T)": 11.52}], "agreement": {"margin": 0.05, "all methods": {"on_each_member's_sign": {"agree": 4, "disagree": 0}, "on_each_pair's_order": {"agree": 5, "disagree": 0, "too_close_to_tell": 1}}, "PBE0-D3(BJ) against ωB97M-V": {"on_each_member's_sign": {"agree": 4, "disagree": 0}, "on_each_pair's_order": {"agree": 5, "disagree": 0, "too_close_to_tell": 1}, "mean_difference": 0.015, "mean_absolute_difference_as_percent_of_the_mean_size": 0.7, "mean_absolute_difference_in_changes_between_members_as_percent_of_their_mean_size": 26.9}, "r²SCAN-D4 against ωB97M-V": {"on_each_member's_sign": {"agree": 4, "disagree": 0}, "on_each_pair's_order": {"agree": 5, "disagree": 0, "too_close_to_tell": 1}, "mean_difference": 0.192, "mean_absolute_difference_as_percent_of_the_mean_size": 1.9, "mean_absolute_difference_in_changes_between_members_as_percent_of_their_mean_size": 54.1}, "B2GP-PLYP-D3(BJ) against ωB97M-V": {"on_each_member's_sign": {"agree": 4, "disagree": 0}, "on_each_pair's_order": {"agree": 5, "disagree": 0, "too_close_to_tell": 1}, "mean_difference": 0.0, "mean_absolute_difference_as_percent_of_the_mean_size": 0.6, "mean_absolute_difference_in_changes_between_members_as_percent_of_their_mean_size": 26.1}, "CCSD(T) against ωB97M-V": {"on_each_member's_sign": {"agree": 4, "disagree": 0}, "on_each_pair's_order": {"agree": 5, "disagree": 0, "too_close_to_tell": 1}, "mean_difference": 0.208, "mean_absolute_difference_as_percent_of_the_mean_size": 1.8, "mean_absolute_difference_in_changes_between_members_as_percent_of_their_mean_size": 37.8}}}, {"quantity": "the threshold at 0 K of dissociative attachment, with the electron on what remains, in eV", "methods_and_checks": ["A threshold is the least energy that an electron has to bring for the parts at rest, with no barrier or resonance calculated, and a negative one means that the step gives out energy. Single points in PySCF, in a triple-zeta basis with diffuse functions (quadruple zeta for CCSD(T)), on ωB97X-D3(BJ) structures, with a shared spin–orbit shift and, unless the value is vertical, zero-point energy. A member may never have been made. Each ion has the lowest form that any start reached. Other isomers weren't searched for, and may lie lower. Thresholds of attachment aren't checked against measurements."], "members": [{"member": "e⁻ + V(OH) → V⁻ + OH", "ωB97M-V": 3.84, "PBE0-D3(BJ)": 3.92, "r²SCAN-D4": 4.05, "B2GP-PLYP-D3(BJ)": 3.92, "CCSD(T)": 3.99}, {"member": "e⁻ + V(OH)2 → V(OH)⁻ + OH", "ωB97M-V": 4.38, "PBE0-D3(BJ)": 4.43, "r²SCAN-D4": 4.54, "B2GP-PLYP-D3(BJ)": 4.56, "CCSD(T)": 4.56}, {"member": "e⁻ + V(OH)3 → V(OH)2⁻ + OH", "note": "The methods disagree on the spin of V(OH)2⁻: the quintet is lower in r²SCAN-D4, by up to 0.06 eV. The relaxed V(OH)2⁻ is taken as the triplet in every method. In ωB97M-V, V(OH)2⁻ is a mixture of spins (⟨S²⟩ is 2.24, against 2.00 for a pure triplet), and no energy is corrected for that.", "ωB97M-V": 3.62, "PBE0-D3(BJ)": 3.71, "r²SCAN-D4": 3.96, "B2GP-PLYP-D3(BJ)": 3.78, "CCSD(T)": 3.76}, {"member": "e⁻ + V(OH)4 → V(OH)3⁻ + OH", "note": "CCSD(T) is unsure, since its triples move it by 0.75 eV for this value.", "ωB97M-V": 2.9, "PBE0-D3(BJ)": 2.94, "r²SCAN-D4": 3.43, "B2GP-PLYP-D3(BJ)": 3.12, "CCSD(T)": 3.18}], "agreement": {"margin": 0.05, "all methods": {"on_each_member's_sign": {"agree": 4, "disagree": 0}, "on_each_pair's_order": {"agree": 6, "disagree": 0}}, "PBE0-D3(BJ) against ωB97M-V": {"on_each_member's_sign": {"agree": 4, "disagree": 0}, "on_each_pair's_order": {"agree": 6, "disagree": 0}, "mean_difference": 0.065, "mean_absolute_difference_as_percent_of_the_mean_size": 1.8, "mean_absolute_difference_in_changes_between_members_as_percent_of_their_mean_size": 3.9}, "r²SCAN-D4 against ωB97M-V": {"on_each_member's_sign": {"agree": 4, "disagree": 0}, "on_each_pair's_order": {"agree": 6, "disagree": 0}, "mean_difference": 0.31, "mean_absolute_difference_as_percent_of_the_mean_size": 8.4, "mean_absolute_difference_in_changes_between_members_as_percent_of_their_mean_size": 26.6}, "B2GP-PLYP-D3(BJ) against ωB97M-V": {"on_each_member's_sign": {"agree": 4, "disagree": 0}, "on_each_pair's_order": {"agree": 6, "disagree": 0}, "mean_difference": 0.16, "mean_absolute_difference_as_percent_of_the_mean_size": 4.3, "mean_absolute_difference_in_changes_between_members_as_percent_of_their_mean_size": 9.4}, "CCSD(T) against ωB97M-V": {"on_each_member's_sign": {"agree": 4, "disagree": 0}, "on_each_pair's_order": {"agree": 6, "disagree": 0}, "mean_difference": 0.188, "mean_absolute_difference_as_percent_of_the_mean_size": 5.1, "mean_absolute_difference_in_changes_between_members_as_percent_of_their_mean_size": 9.7}}}]}